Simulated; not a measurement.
{"formula": "BaNi12P6", "space_group": "R-3m", "property": "plasma frequency and Fermi velocity", "method": {"name": "r²SCAN", "program": "The DFT code and BoltzTraP2 26.3.1", "known_error": "In our tests on 28 metals, its plasma frequencies missed the measured ones by 13% in the median and were mostly too high, most of all in the magnets Fe and FeSn, at 1.7 and 2.6 times the measured."}, "notes": ["BoltzTraP2 interpolated the bands from 781 irreducible k-points. The sums over the Fermi surface are at 300 K, without spin–orbit coupling. The plasma frequency is Drude's, unscreened. All electrons are taken to have one mean free path λ, which isn't calculated. Correlations that make electrons heavier are left out."], "values": {"plasma_frequency_eV": 2.24, "rms_fermi_velocity_1e5_m_per_s": 1.93, "resistivity_times_mean_free_path_1e-16_ohm_m2": 21.3, "lowest_plasma_frequency_eV": 2.13, "highest_plasma_frequency_eV": 2.3, "resistivity_times_mean_free_path_along_best_axis_1e-16_ohm_m2": 20.5, "resistivity_times_mean_free_path_along_worst_axis_1e-16_ohm_m2": 23.1}, "structure": {"cell": {"a": 10.264, "c": 8.123}, "sites": [["Ba", "3a", 0, 0, 0], ["Ni", "18g", 0.3651, 0, 0.5], ["Ni", "18h", 0.0974, 0.9026, 0.3745], ["P", "18h", 0.1398, 0.8602, 0.6314]], "relaxed_in": "r²SCAN", "starting_structure": "a calculated one from the Alexandria database"}, "ground_state": {"method": "r²SCAN", "program": "dft", "energy_above_hull_meV_per_atom": 93, "magnetic_order": "none"}, "notes_on_the_results": {"notes": ["The plasma frequency is 2.30 eV in the ab plane and 2.13 along c, with a root mean square of 2.24. On their own k-mesh, these sums have 0.67 states per eV and atom at the Fermi level.", "The resistivity times λ is 20.5 × 10⁻¹⁶ Ω m² in the ab plane and 23.1 along c, with a harmonic mean of 21.3."]}, "run_times": {"this_property": ["r²SCAN single point with band energies, 8 runs (19 atoms, 176 k-points): from 15 s (bands at 44 k-points) to 69 s (bands at 391 k-points) on 16 vCPUs, summing to 5.7 min.", "BoltzTraP2, band interpolation and Boltzmann transport, 4 runs (19 atoms, 8 bands): from 3 s (44 irreducible k-points) to 10 s (781 irreducible k-points) on 4 vCPUs (AMD EPYC), summing to 23 s.", "Together these used 93 vCPU-minutes."]}}